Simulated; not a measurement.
{"formula": "YPaS4", "space_group": "C2/m", "property": "electric field gradients and quadrupole couplings", "method": {"name": "r²SCAN+rVV10", "program": "dft", "known_error": "In our tests on 74 crystals, 83 quadrupole couplings of various elements lay typically 10% from the measured ones, and within 25% four times in five, though small ones can be far off."}, "notes": ["The gradients are for atoms at rest. Vzz is the tensor's principal value of largest size. A coupling is the size of eQVzz/h, for the isotope's tabulated quadrupole moment Q (Stone, IAEA, INDC(NDS)-0833, 2021). A site's number counts its element's sites in the structure's order. The gradients are calculated with harder PAW data than usual, which can change the gradients at elements other than Pa by about a tenth.", "Spin–orbit coupling is left out, which can move the gradients at and beside Pa. In our tests it moved some heavy elements' by next to nothing, and Bi's in Bi₂Se₃ by over half.", "The remaining notes are on the crystal's structure and ground state.", "Few compounds of Pa have been made, so a missing competing phase is likelier than usual.", "The gap in r²SCAN+rVV10 is typically 20 to 30% too narrow, by our tests.", "With spin–orbit coupling a gap in r²SCAN+rVV10 is usually too narrow, so it needn't be nearer the real one than the gap without."], "values": {"sites": {"Y": {"Vzz_1e21_V_per_m2": 4.73, "asymmetry": 0.05}, "Pa": {"Vzz_1e21_V_per_m2": 28.3, "asymmetry": 0.17, "Vzz_axis": "at 73° to its shortest bond (to S)"}, "S1": {"Vzz_1e21_V_per_m2": 0.49, "asymmetry": 0.11, "isotope": "33S", "quadrupole_coupling_size_MHz": 0.823, "highest_NQR_line_MHz": 0.412}, "S2": {"Vzz_1e21_V_per_m2": -0.95, "asymmetry": 0.75, "isotope": "33S", "quadrupole_coupling_size_MHz": 1.59, "highest_NQR_line_MHz": 0.866}}}, "structure": {"cell": {"a": 13.588, "b": 4.046, "c": 6.868, "beta": 121.12}, "sites": [["Y", "2a", 0, 0, 0], ["Pa", "2d", 0, 0.5, 0.5], ["S", "4i", 0.1202, 0, 0.7772], ["S", "4i", 0.3824, 0, 0.7013]], "relaxed_in": "r²SCAN+rVV10", "starting_structure": "a calculated one from the Alexandria database"}, "ground_state": {"method": "r²SCAN+rVV10", "program": "dft", "energy_above_hull_meV_per_atom": 53, "magnetic_order": "none"}, "run_times": {"this_property": ["r²SCAN+rVV10 single point with electric field gradients (6 atoms, 240 k-points, 800 eV cutoff): 2.5 min on 4 vCPUs (Intel Xeon)."]}}